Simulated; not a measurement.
{"formula": "Bi2O2(SeO3)", "space_group": "Aem2", "property": "permittivity and refractive index", "units": {}, "notes": ["The starting structure is a measured one from the Crystallography Open Database, with 32 atoms in the primitive cell.", "A method without structure_from relaxed the crystal itself. Its time sums all of its runs on this crystal, with any search of magnetic orders. A method with structure_from starts from that ground state, whose runs its time leaves out, and so does one with relaxed_again_from, which then relaxes the crystal by its own method. Runs on elements and free atoms, which many crystals share, are mostly left out too. Machines differ, so like runs' times can differ severalfold. K-points are counted before symmetry."], "notes_on_several_methods": [{"methods": ["B3LYP", "HSE06", "HSE06+D3", "HSEsol", "PBE0", "r²SCAN0", "r²SCANh"], "note": "The force constants come from a coarser k-mesh than usual, and are corrected by the change that r²SCAN shows between the two."}, {"methods": ["B3LYP", "HSE06", "HSE06+D3", "HSEsol", "PBE0", "r²SCAN0", "r²SCANh"], "note": "Those differ slightly, which adds to the error of any difference between the runs, and can by itself fail a check."}], "caution": "Some of these results are doubtful; see the notes after them.", "calculated": {"the local density approximation": [{"method": "LDA", "program": "dft", "structure_from": "LDA", "calculation": "the dielectric response", "qualified_as": {"refractive index": "of the electrons alone, at long wavelengths", "birefringence": "of the electrons alone, at long wavelengths; in size"}, "caution": "Some of these results are doubtful; see the notes after them.", "values": {"electronic permittivity": 5.4, "refractive index": 2.32, "birefringence": 0.112}, "details": {"electronic permittivity": "a mean over directions, with 5.16 along a, 5.36 along b and 5.68 along c of the calculated Aem2 cell", "refractive index": "a mean over directions, with 2.27 along a, 2.32 along b and 2.38 along c of the calculated Aem2 cell"}, "vCPU_hours": 2.6, "longest_run": "LDA DFPT Γ-point phonons with their ground state (32 atoms, 120 k-points): 5.4 min on 16 vCPUs (AMD EPYC)", "notes_on_the_results": {"notes": ["The static permittivity is too unsure to count as a result. A polar vibration, at 17i cm⁻¹, is too near zero to tell whether the crystal would distort, since for such a vibration a real frequency under 20 cm⁻¹ can't be told from an imaginary one."]}}], "GGAs": [{"method": "BLYP", "program": "dft", "structure_from": "BLYP", "calculation": "the dielectric response", "qualified_as": {"refractive index": "of the electrons alone, at long wavelengths", "birefringence": "of the electrons alone, at long wavelengths; in size"}, "caution": "Some of these results are doubtful; see the notes after them.", "values": {"electronic permittivity": 4.71, "refractive index": 2.17, "birefringence": 0.172}, "details": {"electronic permittivity": "a mean over directions, with 4.32 along a, 4.74 along b and 5.07 along c of the calculated Aem2 cell", "refractive index": "a mean over directions, with 2.08 along a, 2.18 along b and 2.25 along c of the calculated Aem2 cell"}, "vCPU_hours": 2.9, "longest_run": "BLYP DFPT Γ-point phonons with their ground state (32 atoms, 81 k-points): 8.6 min on 16 vCPUs (Intel Xeon)", "notes_on_the_results": {"notes": ["The static permittivity is too unsure to count as a result. A polar vibration, at 1i cm⁻¹, is too near zero to tell whether the crystal would distort, since for such a vibration a real frequency under 20 cm⁻¹ can't be told from an imaginary one."]}}, {"method": "PBE", "program": "dft", "structure_from": "PBE", "calculation": "the dielectric response", "qualified_as": {"refractive index": "of the electrons alone, at long wavelengths", "birefringence": "of the electrons alone, at long wavelengths; in size"}, "caution": "Some of these results are doubtful; see the notes after them.", "values": {"electronic permittivity": 4.96, "refractive index": 2.23, "birefringence": 0.165}, "details": {"electronic permittivity": "a mean over directions, with 4.59 along a, 4.96 along b and 5.32 along c of the calculated Aem2 cell", "refractive index": "a mean over directions, with 2.14 along a, 2.23 along b and 2.31 along c of the calculated Aem2 cell"}, "vCPU_hours": 3.9, "longest_run": "PBE DFPT Γ-point phonons, permittivity and Born charges with their ground state (32 atoms, 16 k-points, 96-point k-mesh for the field's response in a reduced basis): 15 min on 16 vCPUs (AMD EPYC)", "notes_on_the_results": {"notes": ["The static permittivity is too unsure to count as a result. A polar vibration, at 19i cm⁻¹, is too near zero to tell whether the crystal would distort, since for such a vibration a real frequency under 20 cm⁻¹ can't be told from an imaginary one."]}}, {"method": "PBEsol", "program": "dft", "structure_from": "PBEsol", "calculation": "the dielectric response", "qualified_as": {"refractive index": "of the electrons alone, at long wavelengths", "birefringence": "of the electrons alone, at long wavelengths; in size"}, "caution": "Some of these results are doubtful; see the notes after them.", "values": {"electronic permittivity": 5.26, "refractive index": 2.29, "birefringence": 0.136}, "details": {"electronic permittivity": "a mean over directions, with 4.96 along a, 5.24 along b and 5.59 along c of the calculated Aem2 cell", "refractive index": "a mean over directions, with 2.23 along a, 2.29 along b and 2.36 along c of the calculated Aem2 cell"}, "vCPU_hours": 4.4, "longest_run": "PBEsol DFPT Γ-point phonons with their ground state (32 atoms, 120 k-points): 9.6 min on 16 vCPUs (Intel Xeon)", "notes_on_the_results": {"notes": ["The static permittivity is too unsure to count as a result.", "A vibration at Γ is imaginary, at 24i cm⁻¹, so in PBEsol the crystal would distort, unless zero-point motion or heat holds it."]}}, {"method": "revPBE", "program": "dft", "structure_from": "revPBE", "calculation": "the dielectric response", "qualified_as": {"refractive index": "of the electrons alone, at long wavelengths", "birefringence": "of the electrons alone, at long wavelengths; in size"}, "caution": "Some of these results are doubtful; see the notes after them.", "values": {"electronic permittivity": 4.52, "refractive index": 2.13, "birefringence": 0.227}, "details": {"electronic permittivity": "a mean over directions, with 3.98 along a, 4.64 along b and 4.94 along c of the calculated Aem2 cell", "refractive index": "a mean over directions, with 2 along a, 2.15 along b and 2.22 along c of the calculated Aem2 cell"}, "vCPU_hours": 3.7, "longest_run": "revPBE DFPT Γ-point phonons with their ground state (32 atoms, 81 k-points): 11 min on 16 vCPUs (Intel Xeon)", "notes_on_the_results": {"notes": ["The static permittivity is too unsure to count as a result. A polar vibration, at 8 cm⁻¹, is too near zero to tell whether the crystal would distort, since for such a vibration a real frequency under 20 cm⁻¹ can't be told from an imaginary one."]}}, {"method": "RPBE", "program": "dft", "structure_from": "RPBE", "calculation": "the dielectric response", "qualified_as": {"refractive index": "of the electrons alone, at long wavelengths", "birefringence": "of the electrons alone, at long wavelengths; in size"}, "caution": "Some of these results are doubtful; see the notes after them.", "values": {"electronic permittivity": 4.38, "refractive index": 2.09, "birefringence": 0.229}, "details": {"electronic permittivity": "a mean over directions, with 3.83 along a, 4.53 along b and 4.78 along c of the calculated Aem2 cell", "refractive index": "a mean over directions, with 1.96 along a, 2.13 along b and 2.19 along c of the calculated Aem2 cell"}, "vCPU_hours": 2.7, "longest_run": "RPBE DFPT Γ-point phonons, permittivity and Born charges with their ground state (32 atoms, 16 k-points, further k-points of its own for the field's response): 5.4 min on 16 vCPUs (AMD EPYC)", "notes_on_the_results": {"notes": ["Its relaxation moved far from the starting structure, so its bonding may differ from the real crystal's.", "The static permittivity is too unsure to count as a result. A polar vibration, at 16 cm⁻¹, is too near zero to tell whether the crystal would distort, since for such a vibration a real frequency under 20 cm⁻¹ can't be told from an imaginary one."]}}], "GGAs with dispersion forces": [{"method": "PBE+D3", "program": "dft", "structure_from": "PBE+D3", "calculation": "the dielectric response", "qualified_as": {"refractive index": "of the electrons alone, at long wavelengths", "birefringence": "of the electrons alone, at long wavelengths; in size"}, "caution": "Some of these results are doubtful; see the notes after them.", "values": {"electronic permittivity": 5.21, "refractive index": 2.28, "birefringence": 0.132}, "details": {"electronic permittivity": "a mean over directions, with 4.92 along a, 5.18 along b and 5.52 along c of the calculated Aem2 cell", "refractive index": "a mean over directions, with 2.22 along a, 2.27 along b and 2.35 along c of the calculated Aem2 cell"}, "vCPU_hours": 7.3, "longest_run": "PBE+D3 DFPT Γ-point phonons, permittivity and Born charges with their ground state (32 atoms, 45 k-points, 96-point k-mesh for the field's response in a reduced basis): 27 min on 16 vCPUs (AMD EPYC)", "notes_on_the_results": {"notes": ["The static permittivity is too unsure to count as a result. A polar vibration, at 10i cm⁻¹, is too near zero to tell whether the crystal would distort, since for such a vibration a real frequency under 20 cm⁻¹ can't be told from an imaginary one."]}}, {"method": "revPBE+D3", "program": "dft", "structure_from": "revPBE+D3", "calculation": "the dielectric response", "qualified_as": {"refractive index": "of the electrons alone, at long wavelengths", "birefringence": "of the electrons alone, at long wavelengths; in size"}, "caution": "Some of these results are doubtful; see the notes after them.", "values": {"electronic permittivity": 5.19, "refractive index": 2.28, "birefringence": 0.132}, "details": {"electronic permittivity": "a mean over directions, with 4.9 along a, 5.15 along b and 5.5 along c of the calculated Aem2 cell", "refractive index": "a mean over directions, with 2.21 along a, 2.27 along b and 2.35 along c of the calculated Aem2 cell"}, "vCPU_hours": 1.8, "longest_run": "revPBE+D3 DFPT Γ-point phonons, permittivity and Born charges with their ground state (32 atoms, 45 k-points, further k-points of its own for the field's response): 6.9 min on 16 vCPUs (Intel Xeon)", "notes_on_the_results": {"notes": ["The static permittivity is too unsure to count as a result. A polar vibration, at 14 cm⁻¹, is too near zero to tell whether the crystal would distort, since for such a vibration a real frequency under 20 cm⁻¹ can't be told from an imaginary one."]}}], "meta-GGAs": [{"method": "r²SCAN", "program": "dft", "structure_from": "r²SCAN+rVV10", "calculation": "the dielectric response", "qualified_as": {"refractive index": "of the electrons alone, at long wavelengths", "birefringence": "of the electrons alone, at long wavelengths; in size"}, "caution": "Some of these results are doubtful; see the notes after them.", "values": {"electronic permittivity": 4.78, "refractive index": 2.19, "birefringence": 0.123}, "details": {"electronic permittivity": "a mean over directions, with 4.52 along a, 4.76 along b and 5.06 along c of the calculated Aem2 cell", "refractive index": "a mean over directions, with 2.13 along a, 2.18 along b and 2.25 along c of the calculated Aem2 cell"}, "vCPU_hours": 1.7, "longest_run": "r²SCAN+rVV10 finite-difference Γ-point phonons with their ground state (32 atoms, 24 k-points): 5.6 min on 16 vCPUs (AMD EPYC)", "notes_on_the_results": {"notes": ["The static permittivity is too unsure to count as a result. A polar vibration, at 18 cm⁻¹, is too near zero to tell whether the crystal would distort, since for such a vibration a real frequency under 20 cm⁻¹ can't be told from an imaginary one."]}}, {"method": "r²SCAN", "program": "dft", "structure_from": "r²SCAN", "calculation": "the dielectric response", "qualified_as": {"refractive index": "of the electrons alone, at long wavelengths", "birefringence": "of the electrons alone, at long wavelengths; in size"}, "caution": "Some of these results are doubtful; see the notes after them.", "values": {"electronic permittivity": 4.66, "refractive index": 2.16, "birefringence": 0.134}, "details": {"electronic permittivity": "a mean over directions, with 4.37 along a, 4.65 along b and 4.95 along c of the calculated Aem2 cell", "refractive index": "a mean over directions, with 2.09 along a, 2.16 along b and 2.23 along c of the calculated Aem2 cell"}, "vCPU_hours": 2.1, "longest_run": "r²SCAN DFPT Γ-point phonons with their ground state (32 atoms, 80 k-points): 5.3 min on 16 vCPUs (AMD EPYC)", "notes_on_the_results": {"notes": ["The static permittivity is too unsure to count as a result. A polar vibration, at 8 cm⁻¹, is too near zero to tell whether the crystal would distort, since for such a vibration a real frequency under 20 cm⁻¹ can't be told from an imaginary one."]}}, {"method": "r²SCAN", "program": "dft", "structure_from": "r²SCAN+D4", "calculation": "the dielectric response", "qualified_as": {"refractive index": "of the electrons alone, at long wavelengths", "birefringence": "of the electrons alone, at long wavelengths; in size"}, "caution": "Some of these results are doubtful; see the notes after them.", "values": {"electronic permittivity": 4.73, "refractive index": 2.18, "birefringence": 0.124}, "details": {"electronic permittivity": "a mean over directions, with 4.47 along a, 4.72 along b and 5.01 along c of the calculated Aem2 cell", "refractive index": "a mean over directions, with 2.11 along a, 2.17 along b and 2.24 along c of the calculated Aem2 cell"}, "vCPU_hours": 1.9, "longest_run": "r²SCAN+D4 finite-difference Γ-point phonons with their ground state (32 atoms, 24 k-points): 5.9 min on 16 vCPUs (AMD EPYC)", "notes_on_the_results": {"notes": ["The static permittivity is too unsure to count as a result. A polar vibration, at 18 cm⁻¹, is too near zero to tell whether the crystal would distort, since for such a vibration a real frequency under 20 cm⁻¹ can't be told from an imaginary one."]}}, {"method": "r²SCAN+D3", "program": "dft", "structure_from": "r²SCAN+D3", "calculation": "the dielectric response", "qualified_as": {"refractive index": "of the electrons alone, at long wavelengths", "birefringence": "of the electrons alone, at long wavelengths; in size"}, "caution": "Some of these results are doubtful; see the notes after them.", "values": {"electronic permittivity": 4.75, "refractive index": 2.18, "birefringence": 0.124}, "details": {"electronic permittivity": "a mean over directions, with 4.49 along a, 4.73 along b and 5.03 along c of the calculated Aem2 cell", "refractive index": "a mean over directions, with 2.12 along a, 2.18 along b and 2.24 along c of the calculated Aem2 cell"}, "vCPU_hours": 3.2, "longest_run": "r²SCAN+D3 DFPT Γ-point phonons, permittivity and Born charges with their ground state (32 atoms, 24 k-points, further k-points of its own for the field's response): 7.2 min on 16 vCPUs (Intel Xeon)", "notes_on_the_results": {"notes": ["The static permittivity is too unsure to count as a result. A polar vibration, at 17 cm⁻¹, is too near zero to tell whether the crystal would distort, since for such a vibration a real frequency under 20 cm⁻¹ can't be told from an imaginary one."]}}], "hybrid functionals": [{"method": "B3LYP", "program": "dft", "structure_from": "B3LYP", "calculation": "the dielectric response", "qualified_as": {"refractive index": "of the electrons alone, at long wavelengths", "birefringence": "of the electrons alone, at long wavelengths; in size"}, "caution": "Some of these results are doubtful; see the notes after them.", "values": {"electronic permittivity": 4.16, "refractive index": 2.04, "birefringence": 0.132}, "details": {"electronic permittivity": "a mean over directions, with 3.88 along a, 4.19 along b and 4.42 along c of the calculated Aem2 cell", "refractive index": "a mean over directions, with 1.97 along a, 2.05 along b and 2.1 along c of the calculated Aem2 cell"}, "vCPU_hours": 31, "longest_run": "B3LYP DFPT Γ-point phonons with their ground state (32 atoms, 6 k-points): 58 min on 16 vCPUs (AMD EPYC)", "notes_on_the_results": {"notes": ["The static permittivity is too unsure to count as a result. It rests on a polar vibration so soft, at 21 cm⁻¹, that a small error in the forces would change it by more than a fifth."]}}, {"method": "HSE06", "program": "dft", "structure_from": "HSE06", "calculation": "the dielectric response", "qualified_as": {"refractive index": "of the electrons alone, at long wavelengths", "birefringence": "of the electrons alone, at long wavelengths; in size"}, "caution": "Some of these results are doubtful; see the notes after them.", "values": {"electronic permittivity": 4.25, "refractive index": 2.06, "birefringence": 0.131}, "details": {"electronic permittivity": "a mean over directions, with 3.97 along a, 4.26 along b and 4.51 along c of the calculated Aem2 cell", "refractive index": "a mean over directions, with 1.99 along a, 2.06 along b and 2.12 along c of the calculated Aem2 cell"}, "vCPU_hours": 14, "longest_run": "HSE06 DFPT permittivity and Born charges with their ground state (32 atoms, 6 k-points): 22 min on 16 vCPUs (Intel Xeon)", "notes_on_the_results": {"notes": ["The static permittivity is too unsure to count as a result. A polar vibration, at 12 cm⁻¹, is too near zero to tell whether the crystal would distort, since for such a vibration a real frequency under 20 cm⁻¹ can't be told from an imaginary one."]}}, {"method": "HSE06+D3", "program": "dft", "structure_from": "HSE06+D3", "calculation": "the dielectric response", "qualified_as": {"refractive index": "of the electrons alone, at long wavelengths", "birefringence": "of the electrons alone, at long wavelengths; in size"}, "caution": "Some of these results are doubtful; see the notes after them.", "values": {"electronic permittivity": 4.49, "refractive index": 2.12, "birefringence": 0.106}, "details": {"electronic permittivity": "a mean over directions, with 4.27 along a, 4.47 along b and 4.72 along c of the calculated Aem2 cell", "refractive index": "a mean over directions, with 2.07 along a, 2.11 along b and 2.17 along c of the calculated Aem2 cell"}, "vCPU_hours": 19, "longest_run": "HSE06+D3 DFPT Γ-point phonons with their ground state (32 atoms, 6 k-points): 45 min on 16 vCPUs (AMD EPYC)", "notes_on_the_results": {"notes": ["The static permittivity is too unsure to count as a result. It rests on a polar vibration so soft, at 24 cm⁻¹, that a small error in the forces would change it by more than a fifth."]}}, {"method": "HSEsol", "program": "dft", "structure_from": "HSEsol", "calculation": "the dielectric response", "qualified_as": {"refractive index": "of the electrons alone, at long wavelengths", "birefringence": "of the electrons alone, at long wavelengths; in size"}, "caution": "Some of these results are doubtful; see the notes after them.", "values": {"electronic permittivity": 4.45, "refractive index": 2.11, "birefringence": 0.116}, "details": {"electronic permittivity": "a mean over directions, with 4.21 along a, 4.44 along b and 4.7 along c of the calculated Aem2 cell", "refractive index": "a mean over directions, with 2.05 along a, 2.11 along b and 2.17 along c of the calculated Aem2 cell"}, "vCPU_hours": 20, "longest_run": "HSEsol DFPT Γ-point phonons with their ground state (32 atoms, 6 k-points): 55 min on 16 vCPUs (AMD EPYC)", "notes_on_the_results": {"notes": ["The static permittivity is too unsure to count as a result. A polar vibration, at 11 cm⁻¹, is too near zero to tell whether the crystal would distort, since for such a vibration a real frequency under 20 cm⁻¹ can't be told from an imaginary one."]}}, {"method": "PBE0", "program": "dft", "structure_from": "PBE0", "calculation": "the dielectric response", "qualified_as": {"refractive index": "of the electrons alone, at long wavelengths", "birefringence": "of the electrons alone, at long wavelengths; in size"}, "caution": "Some of these results are doubtful; see the notes after them.", "values": {"electronic permittivity": 4.24, "refractive index": 2.06, "birefringence": 0.128}, "details": {"electronic permittivity": "a mean over directions, with 3.97 along a, 4.25 along b and 4.5 along c of the calculated Aem2 cell", "refractive index": "a mean over directions, with 1.99 along a, 2.06 along b and 2.12 along c of the calculated Aem2 cell"}, "vCPU_hours": 30, "longest_run": "PBE0 DFPT Γ-point phonons with their ground state (32 atoms, 6 k-points): 94 min on 16 vCPUs (Intel Xeon)", "notes_on_the_results": {"notes": ["The static permittivity is too unsure to count as a result. A polar vibration, at 13 cm⁻¹, is too near zero to tell whether the crystal would distort, since for such a vibration a real frequency under 20 cm⁻¹ can't be told from an imaginary one."]}}, {"method": "r²SCAN0", "program": "dft", "structure_from": "r²SCAN0", "calculation": "the dielectric response", "qualified_as": {"refractive index": "of the electrons alone, at long wavelengths", "birefringence": "of the electrons alone, at long wavelengths; in size"}, "caution": "Some of these results are doubtful; see the notes after them.", "values": {"electronic permittivity": 4.16, "refractive index": 2.04, "birefringence": 0.113}, "details": {"electronic permittivity": "a mean over directions, with 3.93 along a, 4.17 along b and 4.39 along c of the calculated Aem2 cell", "refractive index": "a mean over directions, with 1.98 along a, 2.04 along b and 2.1 along c of the calculated Aem2 cell"}, "vCPU_hours": 45, "longest_run": "r²SCAN0 DFPT Γ-point phonons with their ground state (32 atoms, 6 k-points): 2.2 h on 16 vCPUs (Intel Xeon)", "notes_on_the_results": {"notes": ["The static permittivity is too unsure to count as a result. A polar vibration, at 11 cm⁻¹, is too near zero to tell whether the crystal would distort, since for such a vibration a real frequency under 21 cm⁻¹ can't be told from an imaginary one."]}}, {"method": "r²SCANh", "program": "dft", "structure_from": "r²SCANh", "calculation": "the dielectric response", "qualified_as": {"refractive index": "of the electrons alone, at long wavelengths", "birefringence": "of the electrons alone, at long wavelengths; in size"}, "caution": "Some of these results are doubtful; see the notes after them.", "values": {"electronic permittivity": 4.41, "refractive index": 2.1, "birefringence": 0.124}, "details": {"electronic permittivity": "a mean over directions, with 4.15 along a, 4.41 along b and 4.68 along c of the calculated Aem2 cell", "refractive index": "a mean over directions, with 2.04 along a, 2.1 along b and 2.16 along c of the calculated Aem2 cell"}, "vCPU_hours": 20, "longest_run": "r²SCANh DFPT Γ-point phonons with their ground state (32 atoms, 6 k-points): 62 min on 16 vCPUs (AMD EPYC)", "notes_on_the_results": {"notes": ["The static permittivity is too unsure to count as a result. A polar vibration, at 11 cm⁻¹, is too near zero to tell whether the crystal would distort, since for such a vibration a real frequency under 20 cm⁻¹ can't be told from an imaginary one."]}}]}, "notes_on_the_results": {"notes_on_several_methods": [{"methods": ["HSE06", "HSE06+D3", "HSEsol", "PBE0", "r²SCAN0", "r²SCANh"], "note": "The field's k-mesh was a little too coarse. So the response is corrected by two thirds of the change that r²SCAN shows from that mesh to a converged one, since HSE06's electronic permittivity changed by about that share in our tests."}]}}